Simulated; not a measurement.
{"reaction": "[Hf(OH)₆]²⁻ + C₃H₆O₃ ⇌ [Hf(C₃H₄O₃)(OH)₄]²⁻ + 2 H₂O", "what": "Exchange of hydroxide, oxide or water for C₃H₆O₃, to give Hf(IV) with 1 × L-lactate, at a net charge of −2", "ligand": {"name": "L-lactate", "as_a_neutral_molecule": "C₃H₆O₃", "SMILES_without_its_movable_protons,_and_with_its_donors_numbered": "[O-:1][C@@H](C)C([O-:2])=[O:3]"}, "about": "An equilibrium in water at 25 °C and infinite dilution, of the sort that decides what wet etches, cleans and polishes dissolve and keep in solution. A complex here has one central atom, and is given in its lowest form found, with whatever number of bound waters that has. Ions and ligands are crossed to fill series, so many of these species would really precipitate, polymerise or react further, or form too slowly to be seen, and none of that is considered.", "series": ["Exchange of hydroxide, oxide or water for C₃H₆O₃, to give M(IV) with 1 × L-lactate, at a net charge of −2", "Exchange of hydroxide, oxide or water for L, with a charge of 0, to give Hf(IV) with 1 × L, at a net charge of −2", "Exchange of hydroxide, oxide or water for C₃H₆O₃, to give Hf(IV) with n × L-lactate, at a net charge of −2", "Exchange of hydroxide, oxide or water for C₃H₆O₃, to give Hf(IV) with 1 × L-lactate, at a net charge of q"], "method": {"solvent": "There are two models of the water, both inside a continuum. The fuller one gives each solute 12 explicit outer waters, beyond any that are bound to its centre. The other has no outer waters. The continuum has no hydrogen bonds, and hydrates small or highly charged ions too weakly, so without outer waters a reaction that neutralises charge is often too favourable by many powers of ten.", "structures": "The learned potential OrbMol-v2, with a cheap continuum and corrections from DFT, searched the number of bound waters, the donors, the protons' places, the shape and the conformation. The lowest forms were then relaxed in B3LYP-D4 by PySCF, in C-PCM water with SMD's radii, with def2-SVP on H to F, def2-TZVP on heavier atoms (less the main groups' f functions), and diffuse functions on N, chalcogens and halogens. They were ranked by their free energy in ωB97M-V, the main method, less 8 kJ/mol for each bound water, which is our estimate of its gain from outer waters. The lowest was given outer waters, as were any close second and any likely form with one or two more bound waters, which may last only among outer ones. The lowest of those was then taken, by that method and the potential's vibrations, or by DFT's own where those were in doubt. It's used in every method. The model with no outer waters uses the form from which that cluster was begun, which needn't be its own lowest. Except under its clusters, a species is described below as it is with no outer waters.", "outer_waters": "The learned potential searched about 250 arrangements of the outer waters on that form, and B3LYP-D4 relaxed the whole of the likeliest cluster in which the solute keeps its protons and ligands. Its vibrations are from one-sided differences of DFT's forces, less the potential's estimate of their anharmonic error. A solute X has the chemical potential of X(H₂O)₁₂, less that of (H₂O)₁₂ at a twelfth of the liquid's concentration. One minimum so stands for the liquid's many arrangements. Bound waters may come off as it relaxes, which leaves more than 12 outer ones, and those further ones are subtracted at water's own chemical potential. The solute's conformation isn't searched again among the waters, so it may keep an inner hydrogen bond that they would really open. A free ligand, or an ion with only water's ligands, usually has the mean of two or three independent searches. Any CCSD(T) value with outer waters is ωB97M-V's, plus what CCSD(T) changes in the reaction without them, in which each proton is for this counted as H₃O⁺ less H₂O. There is none if a species has another form among the waters.", "free_energies": "All methods share the terms for nuclear motion: a rigid rotor with B3LYP-D4's unscaled harmonic vibrations, from differences of its forces, with Grimme's free-rotor entropy for modes under about 100 cm⁻¹. Small imaginary wavenumbers, which waters' nearly free turns often give, count as real. The terms include the spin's multiplicity and the symmetry number, which for a complex and its clusters is that of its donors on the nearest ideal polyhedron, halved if it's chiral and its ligand isn't. A linear complex has the whole molecule's, if that is larger. Other forms, conformers and orbital degeneracy aren't counted. Solutes are at 1 mol/L, and water is the pure liquid.", "stand_ins": "So it searched again, with a closed-shell element standing in for the centre, for the forms and outer waters of [Hf(OH)₆]²⁻, and for the forms and outer waters of [Hf(C₃H₄O₃)(OH)₄]²⁻. DFT relaxed both results with the real element, and the second was taken if it was clearly lower or a new form.", "energies": "Final energies are single points by PySCF, in the def2-TZVPD basis with density fitting, in SMD's continuum of water at 25 °C, with SMD18's radii for Br and I and at least 2 Å for each metal. Elements past Kr have def2's scalar-relativistic core potentials, and there is no other relativity, no spin–orbit coupling and no counterpoise correction. The second continuum is C-PCM, with 1.2 times the van der Waals radii (1.32 Å for H, and at least 2.4 Å for metals) and no surface tensions. The values in a vacuum are on the same structures. There most ions with two or more negative charges don't bind their last electrons, which only the basis holds in. CCSD(T) is a composite estimate of its basis limit in a vacuum, with ωB97M-V's solvation energy added: Hartree–Fock in quadruple zeta, MP2's correlation extrapolated from triple and quadruple zeta (both by PySCF), and Psi4's DLPNO-CCSD(T) less its local MP2 in triple zeta, with its normal cut-offs, but for a tight one on pairs and looser ones on triples. The bases are jun-cc-pV(n+d)Z for H, B to F and Al to Cl, cc-pwCVnZ for the d block, and aug-cc-pwCVnZ less its highest diffuse shell for the heavier p block, with core potentials from Cu on. The d block's outer cores and the heavier p block's d shells are correlated, and other cores are frozen. On 14 small reactions of ours, the local approximation was 0.014 eV (0.6% of their mean size) from canonical CCSD(T) on average, and at most 0.04 eV (3%), and bound every complex a little too weakly.", "water": "With outer waters, a water molecule's chemical potential is the step from (H₂O)₁₂ to (H₂O)₁₃, by the means of about 16 searches of each. Without them, it's that of one molecule in the continuum, at 55.34 mol/L.", "properties": "Charges, spins and Wiberg's bond orders are of ωB97M-V's orbitals in SMD, in intrinsic atomic orbitals that are built on the free atoms' Hartree–Fock orbitals. The frontier levels are that calculation's too, where the lowest empty one is often a diffuse state, and the dipole is about the centre of mass.", "tests": "Of 464 species that were searched again with twice the starts, 13 came out over 14 kJ/mol lower with outer waters, which is 2.5 powers of ten in a constant, and 13 as much higher. The largest fall was 25 kJ/mol. Of 925 searches of outer waters on ions that had several, 1 ended over 25 kJ/mol above their middle one, or the lower of two. Such a stray is left out, but wouldn't be noticed in a complex with a ligand, which nearly always has only one. In 189 reactions with no outer waters, ωB97M-V/def2-QZVPPD was 2.9 kJ/mol from the main method on average (4.2% of their free energies' mean size). In 189 reactions with no outer waters, ωB97M-V by Psi4 was 0.9 kJ/mol from the main method on average (1.3% of their free energies' mean size).", "runs": "The runs below include those on rival forms, whose warnings needn't apply to the forms that are used."}, "doubts": ["Some of these results are doubtful; see the notes after them."], "results": [{"model": "with 12 outer waters", "equation": "[Hf(OH)₆]²⁻ + C₃H₆O₃ ⇌ [Hf(C₃H₄O₃)(OH)₄]²⁻ + 2 H₂O", "known_error": "We found too few measured constants of this sort to check it. As a rough guide, this is the check of our binding constants. Against 553 binding constants that were measured, or follow from measured constants, ωB97M-V's values with 12 outer waters were 2.5 powers of ten off on average (50% of their mean size), with a mean error of +1.8.", "scatter": "Independent searches of one solute's outer waters scatter by about 6 kJ/mol, which here is a standard deviation of about 1.3 in the value.", "log₁₀ K of exchange": {"ωB97M-V": 10.9, "PBE0-D3(BJ)": 11.7, "r²SCAN-D4": 10.0, "CCSD(T)": 11.5}, "agreement": "The 4 methods agree in sign, and span 1.7, or 16% of ωB97M-V's value. They share the structures and the model of the water, whose errors aren't in that spread."}, {"model": "with no outer waters", "equation": "[Hf(OH)₆]²⁻ + C₃H₆O₃ ⇌ [Hf(C₃H₄O₃)(OH)₄]²⁻ + 2 H₂O", "known_error": "We found too few measured constants of this sort to check it. As a rough guide, this is the check of our binding constants. Against 553 binding constants that were measured, or follow from measured constants, ωB97M-V's values with no outer waters were 9.3 powers of ten off on average (185% of their mean size), with a mean error of +9.3.", "log₁₀ K of exchange": {"ωB97M-V": 14.3, "PBE0-D3(BJ)": 14.9, "r²SCAN-D4": 14.5, "LC-ωPBE-D3(BJ)": 14.9, "CCSD(T)": 14.9}, "agreement": "The 5 methods agree in sign, and span 0.6, or 4% of ωB97M-V's value. They share the structures and the model of the water, whose errors aren't in that spread.", "in_another_continuum": {"ωB97M-V in C-PCM": 15.6}}], "free_energy's_parts_kJ_per_mol": {"ωB97M-V energy in a vacuum": -144.7, "ωB97M-V SMD solvation": 78.1, "B3LYP-D4 nuclear motion, with spin and symmetry": -15.0, "total with no outer waters": -81.6, "ωB97M-V change to the model with outer waters": 19.3, "total with 12 outer waters": -62.3}, "species": [{"species": "[Hf(OH)₆]²⁻", "spin": "singlet", "coordination_number": 6, "shape": "octahedral", "bonds_to_the_centre": [{"donor": "OH", "B3LYP-D4_lengths_Å": [2.108, 2.112, 2.114, 2.118, 2.126, 2.126], "ωB97M-V_bond_orders": [0.65, 0.64, 0.63, 0.62, 0.61, 0.61]}], "ωB97M-V_charges_e": {"Hf": 1.63, "OH, on average": -0.6}, "most_positive_proton": {"on": "O", "ωB97M-V_charge_e": 0.374, "B3LYP-D4_bond_length_Å": 0.967}, "ωB97M-V_levels_eV": {"highest filled": -9.742, "lowest empty": 0.902}, "ωB97M-V_dipole_D": 4.45, "ωB97M-V_SMD_solvation_energy_kJ_per_mol": -929.7, "CCSD_T1_diagnostic": 0.016, "B3LYP-D4_zero_point_energy_kJ_per_mol": 187.4, "B3LYP-D4_symmetric_stretch_of_the_bonds_to_the_centre_cm⁻¹": 537, "symmetry_number": 24, "searched": {"relaxations by the learned potential": 528, "constitutions ranked by DFT": 17, "forms that DFT began to relax": 11}, "its_clusters_with_outer_waters": [{"hydrogen_bonds_given_to_the_outer_waters": 6, "hydrogen_bonds_taken_from_them": 11, "ωB97M-V_charge_on_them_e": -0.8, "B3LYP-D4_bonds_to_the_centre_Å": {"OH": [2.093, 2.116, 2.118, 2.132, 2.136, 2.139]}, "ωB97M-V_chemical_potential_less_that_with_no_outer_waters_kJ_per_mol": -43.4}, {"hydrogen_bonds_given_to_the_outer_waters": 4, "hydrogen_bonds_taken_from_them": 11, "ωB97M-V_charge_on_them_e": -0.84, "B3LYP-D4_bonds_to_the_centre_Å": {"OH": [2.063, 2.105, 2.118, 2.138, 2.14, 2.162]}, "ωB97M-V_chemical_potential_less_that_with_no_outer_waters_kJ_per_mol": -56.5}, {"hydrogen_bonds_given_to_the_outer_waters": 4, "hydrogen_bonds_taken_from_them": 11, "ωB97M-V_charge_on_them_e": -0.83, "B3LYP-D4_bonds_to_the_centre_Å": {"OH": [2.102, 2.112, 2.114, 2.127, 2.134, 2.139]}, "ωB97M-V_chemical_potential_less_that_with_no_outer_waters_kJ_per_mol": -53.1}]}, {"species": "C₃H₆O₃", "spin": "singlet", "the_ligands'_movable_protons_are_on": {"alcohol O": 1, "carboxyl O": 1}, "most_positive_proton": {"on": "O", "ωB97M-V_charge_e": 0.423, "B3LYP-D4_bond_length_Å": 0.983}, "ωB97M-V_most_negative_donor's_charge_e": -0.63, "ωB97M-V_levels_eV": {"highest filled": -10.341, "lowest empty": 0.957}, "ωB97M-V_dipole_D": 5.71, "ωB97M-V_SMD_solvation_energy_kJ_per_mol": -52.0, "CCSD_T1_diagnostic": 0.0137, "B3LYP-D4_zero_point_energy_kJ_per_mol": 247.4, "symmetry_number": 1, "searched": {"relaxations by the learned potential": 132, "constitutions ranked by DFT": 1, "forms that DFT began to relax": 4}, "its_clusters_with_outer_waters": [{"hydrogen_bonds_given_to_the_outer_waters": 2, "hydrogen_bonds_taken_from_them": 3, "ωB97M-V_charge_on_them_e": 0.04, "ωB97M-V_chemical_potential_less_that_with_no_outer_waters_kJ_per_mol": 10.1}, {"hydrogen_bonds_given_to_the_outer_waters": 2, "hydrogen_bonds_taken_from_them": 3, "ωB97M-V_charge_on_them_e": 0.05, "ωB97M-V_chemical_potential_less_that_with_no_outer_waters_kJ_per_mol": 19.7}, {"hydrogen_bonds_given_to_the_outer_waters": 2, "hydrogen_bonds_taken_from_them": 3, "ωB97M-V_charge_on_them_e": 0.04, "ωB97M-V_chemical_potential_less_that_with_no_outer_waters_kJ_per_mol": 4.3}]}, {"species": "[Hf(C₃H₄O₃)(OH)₄]²⁻", "spin": "singlet", "coordination_number": 6, "shape": "distorted octahedral", "opposite_each_other": ["OH and OH", "OH and alcohol O of C₃H₄O₃", "OH and carboxyl O of C₃H₄O₃"], "bonds_to_the_centre": [{"donor": "alcohol O of C₃H₄O₃", "B3LYP-D4_lengths_Å": [2.079], "ωB97M-V_bond_orders": [0.66]}, {"donor": "carboxyl O of C₃H₄O₃", "B3LYP-D4_lengths_Å": [2.261], "ωB97M-V_bond_orders": [0.37]}, {"donor": "OH", "B3LYP-D4_lengths_Å": [2.074, 2.093, 2.094, 2.098], "ωB97M-V_bond_orders": [0.7, 0.66, 0.67, 0.65]}], "ωB97M-V_charges_e": {"Hf": 1.63, "C₃H₄O₃": -1.32, "OH, on average": -0.58}, "most_positive_proton": {"on": "O", "ωB97M-V_charge_e": 0.38, "B3LYP-D4_bond_length_Å": 0.967}, "ωB97M-V_levels_eV": {"highest filled": -9.239, "lowest empty": 0.909}, "ωB97M-V_dipole_D": 4.68, "ωB97M-V_SMD_solvation_energy_kJ_per_mol": -842.1, "CCSD_T1_diagnostic": 0.016, "B3LYP-D4_zero_point_energy_kJ_per_mol": 313.2, "symmetry_number": 1, "searched": {"relaxations by the learned potential": 352, "constitutions ranked by DFT": 54, "forms that DFT began to relax": 18}, "other_forms": [{"form": "[Hf(C₃H₅O₃)(OH)₅]²⁻", "spin": "singlet", "shape": "octahedral", "donors": {"carboxyl O of C₃H₅O₃": 1, "OH": 5}, "the_ligands'_movable_protons_are_on": {"alcohol O": 1}, "free_energy_above_it_with_no_outer_waters_kJ_per_mol": {"ωB97M-V": 29.5, "PBE0-D3(BJ)": 31.2, "r²SCAN-D4": 28.4, "LC-ωPBE-D3(BJ)": 32.2}}], "B3LYP-D4_harmonic_wavenumbers_cm⁻¹": "39 58 73 106 111 121 124 150 164 188 203 213 220 239 253 265 270 302 393 410 420 436 453 465 497 524 531 549 568 658 771 862 936 1058 1109 1151 1297 1332 1363 1396 1438 1445 1614 2968 3027 3113 3124 3832 3833 3842 3842", "B3LYP-D4_atoms_Å": "Hf 0.000 0.000 0.000; O 0.202 0.152 2.063; C -0.881 0.168 2.949; C -0.925 1.460 3.771; C -2.199 -0.029 2.172; O -2.075 -0.092 0.894; O -3.284 -0.120 2.775; H -0.817 -0.688 3.653; H -1.040 2.333 3.108; H -1.760 1.449 4.488; H 0.014 1.572 4.334; O 0.120 -2.090 0.044; O -0.928 -0.170 -1.874; O 2.034 0.087 -0.398; O -0.204 2.065 -0.273; H 0.005 -2.626 -0.752; H -1.214 -1.049 -2.157; H 2.429 0.960 -0.518; H -0.428 2.440 -1.135", "its_clusters_with_outer_waters": [{"hydrogen_bonds_given_to_the_outer_waters": 2, "hydrogen_bonds_taken_from_them": 10, "ωB97M-V_charge_on_them_e": -0.73, "B3LYP-D4_bonds_to_the_centre_Å": {"alcohol O of C₃H₄O₃": [2.081], "carboxyl O of C₃H₄O₃": [2.235], "OH": [2.082, 2.094, 2.104, 2.108]}, "ωB97M-V_chemical_potential_less_that_with_no_outer_waters_kJ_per_mol": -38.4}], "the_first_cluster's_B3LYP-D4_atoms_Å": "Hf 0.000 0.000 0.000; O 0.192 0.249 2.057; C -0.898 0.357 2.934; C -0.809 1.612 3.806; C -2.203 0.330 2.122; O -2.055 0.241 0.847; O -3.312 0.386 2.682; H -0.940 -0.528 3.600; H -0.790 2.514 3.177; H -1.667 1.675 4.491; H 0.111 1.581 4.407; O -0.052 -2.089 0.244; O -0.890 -0.271 -1.863; O 2.037 -0.104 -0.473; O 0.017 2.067 -0.413; H -0.180 -2.592 -0.581; H -0.807 -1.157 -2.256; H 2.427 0.705 -0.837; H 0.090 2.364 -1.330; O 2.005 3.245 1.067; H 2.293 2.542 1.696; H 1.309 2.810 0.509; O 0.407 5.011 2.381; H 0.667 5.902 2.102; H 1.052 4.402 1.932; O -1.592 -3.222 2.146; H -1.722 -2.554 2.835; H -1.030 -2.773 1.457; O 3.753 -0.948 1.394; H 4.647 -0.950 1.022; H 3.159 -0.620 0.658; O 2.255 -3.351 1.003; H 2.855 -2.619 1.255; H 1.399 -2.891 0.799; O -3.590 -0.261 5.340; H -4.265 -0.955 5.328; H -3.470 -0.014 4.390; O -2.396 1.522 -3.075; H -1.810 0.806 -2.681; H -2.822 1.110 -3.841; O 2.619 -2.456 -1.761; H 2.638 -2.996 -0.945; H 2.442 -1.550 -1.400; O -3.996 1.494 -0.764; H -3.371 1.032 -0.166; H -3.504 1.553 -1.613; O 0.024 -2.976 -2.543; H -0.070 -3.862 -2.922; H 0.991 -2.861 -2.364; O 2.584 1.174 2.858; H 3.181 0.510 2.454; H 1.680 0.818 2.639; O -1.681 3.829 0.829; H -1.111 3.163 0.369; H -1.048 4.315 1.397"}], "notes_on_the_results": {"doubts": ["[Hf(OH)₆]²⁻: In a cluster with outer waters: It has an imaginary wavenumber of 114i cm⁻¹, which was counted as real, so it may not be a minimum."]}, "run_times": ["a search by a learned potential (OrbMol-v2, with a cheap continuum), with single points by B3LYP-D4 in C-PCM water in PySCF, 3 runs (3 to 13 atoms): 18 to 132 s each on 8 vCPUs (AMD EPYC).", "relaxation of the likeliest forms by B3LYP-D4 in C-PCM water, in PySCF, 5 runs (13 to 25 atoms): 139 to 740 s each on 8 vCPUs (AMD EPYC).", "a search by a learned potential (OrbMol-v2, with a cheap continuum), with single points and forces by B3LYP-D4 in C-PCM water in PySCF, 2 runs (19 to 28 atoms): 246 to 880 s each on 8 vCPUs (AMD EPYC, Intel Xeon).", "a search by a learned potential (OrbMol-v2, with a cheap continuum and a closed-shell stand-in for the centre), with single points by B3LYP-D4 in C-PCM water in PySCF (13 atoms): 66 s on 8 vCPUs (Intel Xeon).", "a search by a learned potential (OrbMol-v2, with a cheap continuum and a closed-shell stand-in for the centre), with single points and forces by B3LYP-D4 in C-PCM water in PySCF, 2 runs (19 to 28 atoms): 197 to 858 s each on 8 vCPUs (AMD EPYC, Intel Xeon).", "relaxation of the likeliest forms by B3LYP-D4 in C-PCM water, in PySCF, 2 runs (3 to 12 atoms): 17 to 184 s each on 4 vCPUs (AMD EPYC).", "vibrations by B3LYP-D4 in C-PCM water, in PySCF, 2 runs (3 to 12 atoms): 5 to 168 s each on 4 vCPUs (AMD EPYC).", "def2-TZVPD single points in PySCF, in four functionals in SMD water, and in ωB97M-V also in C-PCM and a vacuum, 12 runs (3 to 22 atoms): 11 to 1,099 s each on 4 vCPUs (AMD EPYC).", "vibrations by B3LYP-D4 in C-PCM water, in PySCF, 3 runs (13 to 22 atoms): 157 to 574 s each on 16 vCPUs (AMD EPYC, Intel Xeon).", "a search for forms with more bound waters by a learned potential (OrbMol-v2, with a cheap continuum), with single points by B3LYP-D4 in C-PCM water in PySCF, 2 runs (19 to 25 atoms): 61 to 108 s each on 8 vCPUs (AMD EPYC, Intel Xeon).", "a search of outer waters by a learned potential (OrbMol-v2, with a cheap continuum), 7 runs (48 to 55 atoms): 453 to 1,105 s each on 32 vCPUs (AMD EPYC, Intel Xeon).", "relaxation with outer waters by B3LYP-D4 in C-PCM water, in PySCF, 11 runs (48 to 55 atoms): 517 to 1,848 s each on 16 vCPUs (AMD EPYC, Intel Xeon).", "a search of outer waters by a learned potential (OrbMol-v2, with a cheap continuum), with a closed-shell stand-in for the centre, 4 runs (49 to 55 atoms): 694 to 1,255 s each on 32 vCPUs (AMD EPYC, Intel Xeon).", "vibrations with outer waters by B3LYP-D4 in C-PCM water, in PySCF, 11 runs (48 to 55 atoms): 1,106 to 2,692 s each on 32 vCPUs (AMD EPYC, Intel Xeon).", "def2-TZVPD single points in PySCF, in three functionals in SMD water, 6 runs (48 to 49 atoms): 724 to 951 s each on 16 vCPUs (AMD EPYC, Intel Xeon).", "def2-TZVPD single points in PySCF, in three functionals in SMD water (55 atoms): 1,134 s on 32 vCPUs (AMD EPYC)."]}